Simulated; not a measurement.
{"property": "energy of a planar fault", "host": "IrAl", "host_structure": "B2", "fault": "antiphase boundary on (1 1 2), with a shift of 1/2[1 1 -1]", "series": ["The antiphase boundary on (1 1 2), with a shift of 1/2[1 1 -1] in B2 crystals", "Planar faults in B2 IrAl"], "definition": "The energy is the excess over the perfect crystal, for each unit of the fault's area. As it relaxed, its two sides moved 1.0 Å sideways from the ideal structure's.", "method": "r²SCAN, with plane waves and PAW, in a periodic cell of 40 atoms with no vacuum, and one fault in its 25 Å. The learned potential PET-MAD relaxed 4 shaken starts, and 4 in cells doubled in the plane. r²SCAN relaxed the ideal structure, the potential's lowest and a shake of the best, with the atoms and the cell's third vector free. No atom was added or removed. The plane waves faded out smoothly about a cutoff of 570 eV, with Gaussian smearing of 0.2 eV, and energies are taken to zero width. It was relaxed on 10×8×2 k-points, and its energy is on 19×16×4. The DFT code's search for lower electronic states ran on each final structure, on the coarser mesh, and included magnetic ones. PBEsol, RPBE and LDA repeated it as single points on r²SCAN's structures, at 330, 330 and 330 eV. The structures were scaled by 0.999 for PBEsol, 1.013 for RPBE and 0.992 for LDA, which brings the pure host to that functional's own volume. There is no spin–orbit coupling, and no vibration or temperature. Neighbours are listed out to 3.16 Å, or to 1.22 times the nearest one's distance if that is more.", "known_errors": "This method missed its check against measurements. On 15 faults in eight ordered metals the median error was 41% (57 mJ/m²), 13 were too high, seven of them twofold or more, and only 52 of 75 pairs were in the right order. Cells half as long again moved 14 faults' energies by 1.2 mJ/m² (0.5%) on average, and at most by 9 (2.5%). A search with about three times the starts changed none of 19 boundaries drawn at random. A metal's expansion is an estimate, corrected by the finer mesh's stress and a guessed stiffness, and can differ by 0.05 Å from its relaxed structure's.", "fault_energy_mJ_per_m2": {"r2SCAN": 1131, "PBEsol": 1043, "RPBE": 920, "LDA": 1053}, "agreement": "The methods agree on the sign. They span 211, or 20% of their mean size.", "at_the_fault_r2SCAN": {"energy_for_each_cell_of_the_plane_meV": 1549.9, "area_of_that_cell_ang2": 21.95, "on_the_coarser_mesh_mJ_per_m2": 1125, "expansion_along_the_normal_ang": 0.29, "nearest_inequivalent_atoms": [{"element": "Ir", "height_ang": -2.06, "neighbours_ang": "1 Al at 2.530, 1 Al at 2.536, 1 Al at 2.559, 1 Al at 2.585, 1 Al at 2.590, 1 Al at 2.603, 1 Al at 2.704, 1 Ir at 2.817, 1 Ir at 2.932, 1 Ir at 2.969, 1 Ir at 2.999, 1 Ir at 3.009, 1 Ir at 3.087", "bader_charge_e": -2.2}, {"element": "Al", "height_ang": -1.99, "neighbours_ang": "1 Ir at 2.512, 1 Ir at 2.570, 1 Ir at 2.585, 1 Ir at 2.603, 1 Ir at 2.635, 1 Ir at 2.640, 1 Ir at 2.648, 1 Al at 2.688, 1 Al at 2.911, 1 Al at 2.964, 1 Al at 2.978, 1 Al at 3.033, 1 Al at 3.062", "bader_charge_e": 2.24}, {"element": "Al", "height_ang": -0.75, "neighbours_ang": "1 Ir at 2.559, 1 Ir at 2.573, 1 Ir at 2.590, 1 Ir at 2.640, 1 Ir at 2.651, 1 Al at 2.688, 1 Ir at 2.704, 1 Ir at 2.847, 1 Al at 2.911, 1 Al at 3.006, 1 Al at 3.062, 1 Al at 3.110, 1 Al at 3.117", "bader_charge_e": 2.17}, {"element": "Al", "height_ang": 0.69, "neighbours_ang": "1 Ir at 2.559, 1 Ir at 2.573, 1 Ir at 2.590, 1 Ir at 2.640, 1 Ir at 2.651, 1 Al at 2.688, 1 Ir at 2.704, 1 Ir at 2.847, 1 Al at 2.911, 1 Al at 3.006, 1 Al at 3.062, 1 Al at 3.110, 1 Al at 3.117", "bader_charge_e": 2.17}, {"element": "Ir", "height_ang": 0.75, "neighbours_ang": "1 Al at 2.512, 2 Al at 2.561, 1 Al at 2.573, 1 Al at 2.635, 1 Al at 2.640, 1 Ir at 2.817, 1 Al at 2.847, 1 Ir at 2.932, 1 Ir at 2.982, 1 Ir at 2.988, 1 Ir at 3.087", "bader_charge_e": -2.48}, {"element": "Al", "height_ang": 1.94, "neighbours_ang": "1 Ir at 2.512, 1 Ir at 2.570, 1 Ir at 2.585, 1 Ir at 2.603, 1 Ir at 2.635, 1 Ir at 2.640, 1 Ir at 2.648, 1 Al at 2.688, 1 Al at 2.911, 1 Al at 2.964, 1 Al at 2.978, 1 Al at 3.033, 1 Al at 3.062", "bader_charge_e": 2.24}, {"element": "Ir", "height_ang": 2.0, "neighbours_ang": "1 Al at 2.530, 1 Al at 2.536, 1 Al at 2.559, 1 Al at 2.585, 1 Al at 2.590, 1 Al at 2.603, 1 Al at 2.704, 1 Ir at 2.817, 1 Ir at 2.932, 1 Ir at 2.969, 1 Ir at 2.999, 1 Ir at 3.009, 1 Ir at 3.087", "bader_charge_e": -2.2}, {"element": "Al", "height_ang": 3.15, "neighbours_ang": "1 Ir at 2.536, 2 Ir at 2.561, 1 Ir at 2.587, 1 Ir at 2.600, 2 Ir at 2.625, 1 Ir at 2.631, 1 Al at 2.964, 1 Al at 2.990, 1 Al at 2.996, 1 Al at 3.006, 1 Al at 3.013, 1 Al at 3.033", "bader_charge_e": 2.32}, {"element": "Ir", "height_ang": 3.2, "neighbours_ang": "1 Al at 2.552, 3 Al at 2.572, 1 Al at 2.587, 1 Al at 2.600, 1 Al at 2.640, 1 Al at 2.651, 1 Ir at 2.982, 2 Ir at 2.989, 2 Ir at 2.998, 1 Ir at 3.009", "bader_charge_e": -2.27}, {"element": "Al", "height_ang": 4.37, "neighbours_ang": "1 Ir at 2.530, 2 Ir at 2.572, 2 Ir at 2.594, 1 Ir at 2.609, 1 Ir at 2.614, 1 Ir at 2.625, 1 Al at 2.978, 1 Al at 2.990, 2 Al at 2.995, 1 Al at 3.001, 1 Al at 3.012", "bader_charge_e": 2.33}]}, "starts_on_the_coarser_mesh_r2SCAN": [{"start": "the ideal structure", "atoms": 40, "energy_mJ_per_m2": 1152, "sideways_move_from_the_ideal_ang": 0.94}, {"start": "the potential's lowest", "atoms": 40, "energy_mJ_per_m2": 1152, "sideways_move_from_the_ideal_ang": 0.94}, {"start": "a shake of the best", "atoms": 40, "energy_mJ_per_m2": 1125, "sideways_move_from_the_ideal_ang": 0.97, "ended": "as the one given"}], "perfect_crystal_r2SCAN": {"space_group": "Pm-3m (221)", "unstrained_cell_to_which_the_indices_refer": {"a_ang": 2.994, "b_ang": 2.994, "c_ang": 2.994, "alpha": 90.0, "beta": 90.0, "gamma": 90.0}, "bulk_modulus_at_fixed_shape_and_sites_GPa": 250, "atoms": [{"element": "Ir", "neighbours_ang": "8 Al at 2.593, 6 Ir at 2.994", "bader_charge_e": -2.33}, {"element": "Al", "neighbours_ang": "8 Ir at 2.593, 6 Al at 2.994", "bader_charge_e": 2.33}]}, "structure_r2SCAN": {"space_group": "P-1 (2)", "cell_ang": [[4.234, 0.0, 0.0], [0.0, 5.185, 0.0], [0.111, 0.093, 24.73]], "atoms_ang": ["Ir 2.060 2.980 0.475", "Al 2.060 0.387 0.476", "Ir -0.057 1.252 1.695", "Al -0.057 3.845 1.699", "Ir 2.060 -0.476 2.913", "Al 2.060 2.117 2.923", "Ir -0.056 2.983 4.134", "Al -0.056 0.391 4.147", "Ir 2.061 1.253 5.350", "Al 2.060 3.851 5.367", "Ir -0.057 -0.467 6.570", "Al -0.056 2.123 6.595", "Ir 2.062 2.992 7.769", "Al 2.056 0.398 7.832", "Ir -0.063 1.273 9.002", "Al -0.056 3.859 9.057", "Ir 2.047 -0.489 10.201", "Al 2.012 2.112 10.266", "Ir -0.180 2.965 11.455", "Al 0.001 0.413 11.508", "Ir 2.293 4.816 13.005", "Al 2.113 2.182 12.951", "Ir 0.067 3.085 14.259", "Al 0.102 0.483 14.193", "Ir 2.176 1.323 15.458", "Al 2.170 3.922 15.402", "Ir 0.052 4.789 16.690", "Al 0.058 2.198 16.628", "Ir 2.171 3.063 17.889", "Al 2.170 0.472 17.864", "Ir 0.053 1.342 19.110", "Al 0.054 3.930 19.092", "Ir 2.170 4.797 20.325", "Al 2.170 2.205 20.313", "Ir 0.054 3.072 21.546", "Al 0.054 0.479 21.536", "Ir 2.171 1.343 22.764", "Al 2.171 3.936 22.760", "Ir 0.054 4.801 23.984", "Al 0.054 2.208 23.983"]}, "run_times": ["r²SCAN relaxation of the perfect crystal, in the DFT code (2 atoms): 17 s on 8 vCPUs (AMD EPYC).", "a search of a boundary's structures on the learned potential PET-MAD (40 atoms): 36 s on 16 vCPUs (AMD EPYC).", "r²SCAN relaxation of a fault, with single points of it and of the perfect crystal, in the DFT code (40 atoms): 1,296 s on 16 vCPUs (AMD EPYC).", "PBEsol search for the perfect crystal's volume, in the DFT code (2 atoms): 5 s on 8 vCPUs (AMD EPYC).", "PBEsol single points on r²SCAN's structures, in the DFT code (40 atoms): 167 s on 16 vCPUs (AMD EPYC).", "RPBE search for the perfect crystal's volume, in the DFT code (2 atoms): 6 s on 8 vCPUs (AMD EPYC).", "RPBE single points on r²SCAN's structures, in the DFT code (40 atoms): 193 s on 16 vCPUs (AMD EPYC).", "LDA search for the perfect crystal's volume, in the DFT code (2 atoms): 5 s on 8 vCPUs (AMD EPYC).", "LDA single points on r²SCAN's structures, in the DFT code (40 atoms): 160 s on 16 vCPUs (AMD EPYC)."]}